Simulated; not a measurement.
{"formula": "YPS", "space_group": "Pnma", "property": "plasma frequency and Fermi velocity", "method": {"name": "r²SCAN", "program": "The DFT code and BoltzTraP2 26.3.1", "known_error": "In our tests on 28 metals, its plasma frequencies missed the measured ones by 13% in the median and were mostly too high, most of all in the magnets Fe and FeSn, at 1.7 and 2.6 times the measured."}, "notes": ["The remaining notes are on the crystal's structure and ground state.", "A crystal with this formula and space group has been made, but this one began from another, predicted structure, and needn't have the same arrangement of atoms."], "caution": "Some of these results are doubtful; see the notes after them.", "structure": {"cell": {"a": 7.022, "b": 3.66, "c": 9.211}, "sites": [["Y", "4c", 0.2072, 0.25, 0.1611], ["P", "4c", 0.0884, 0.25, 0.4624], ["S", "4c", 0.0893, 0.25, 0.845]], "relaxed_in": "r²SCAN", "starting_structure": "a calculated one from the Alexandria database"}, "values": {"plasma_frequency_eV": null, "rms_fermi_velocity_1e5_m_per_s": null, "resistivity_times_mean_free_path_1e-16_ohm_m2": null}, "ground_state": {"method": "r²SCAN", "program": "dft", "energy_above_hull_meV_per_atom": 72, "magnetic_order": "none"}, "notes_on_the_results": {"notes": ["BoltzTraP2 interpolated the bands from 1001 irreducible k-points. The sums over the Fermi surface are at 300 K, without spin–orbit coupling. The plasma frequency is Drude's, unscreened. All electrons are taken to have one mean free path λ, which isn't calculated. Correlations that make electrons heavier are left out. The figures below failed a check, so they are only a guide, and aren't given as values.", "The plasma frequency is 0.24 eV along b, 0.21 along a and 0.15 along c, with a root mean square of 0.20. The root-mean-square velocity is 2.00 × 10⁵ m/s. On their own k-mesh, these sums have 0.008 states per eV and atom at the Fermi level.", "The resistivity times λ is 1900 × 10⁻¹⁶ Ω m² along b, 2400 along a and 4400 along c, with a harmonic mean of 2600. A product of over 999 isn't given as a value, since it is only rough, and the k-mesh's noise can make it far too low.", "With under 0.02 states per eV and atom at the Fermi level the sums are unsure, since the k-meshes may miss or misjudge such small pockets of carriers. The valence and conduction bands overlap by next to nothing, if at all, so the number of carriers depends strongly on the temperature.", "A plasma frequency under 0.2 eV may be mostly the k-mesh's noise.", "The remaining notes are on the crystal's structure and ground state.", "The crystal lies 72 meV per atom above another structure of this formula, one from the Materials Project in space group Pnma too but with its atoms arranged differently.", "The ground state's bands, in r²SCAN, touch or overlap only slightly, and that functional can close a real gap."]}, "run_times": {"this_property": ["r²SCAN single point with band energies, 7 runs (12 atoms, 192 k-points): from 10 s (bands at 160 k-points) to 31 s (bands at 1,001 k-points) on 16 vCPUs (Intel Xeon), summing to 2.2 min.", "BoltzTraP2, band interpolation and Boltzmann transport, 4 runs (12 atoms, 4 bands): from 2 s (69 irreducible k-points) to 6 s (1,001 irreducible k-points) on 4 vCPUs (AMD EPYC), summing to 13 s.", "Together these used 37 vCPU-minutes."]}}